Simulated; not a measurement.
{"formula": "PdGeS", "space_group": "Pca2_1", "property": "Seebeck coefficient against doping and temperature", "of": {"carriers": "electrons"}, "method": {"name": "Boltzmann equation at a constant relaxation time, on r²SCAN's bands with spin–orbit coupling", "program": "The DFT code and BoltzTraP2 26.3.1", "known_error": "In our tests on 18 doped crystals with gaps under 1 eV in r²SCAN, it missed 76 measured coefficients by 24 μV/K in the median, and nine in ten by under 100."}, "notes": ["The undoped values hang on the gap, and the coefficient above all on the assumption that electrons and holes have the same relaxation time. At 300 K they hold only for a perfect crystal, since a real one's defects can outnumber so few carriers.", "Each mass is that of one parabolic band with as many electrons and the same conductivity or Seebeck coefficient. Those are of the electrons alone, and count the undoped crystal's own among them.", "The values without an axis are for grains of all orientations side by side.", "While one sign of carrier conducts, the coefficient depends on how the relaxation time changes with energy, and not on its length. The second set of values has scattering in proportion to the density of states, which in doped crystals missed measurements by more, nearly always falling short, and sometimes had the wrong sign.", "Doping only moves the Fermi level in the static crystal's bands, which is crude at 10²¹ per cm³. Phonon drag and polarons are left out, and whether the crystal can be so doped or so heated isn't calculated."], "caution": "Some of these results are doubtful; see the notes after them.", "structure": {"cell": {"a": 5.909, "b": 5.969, "c": 5.872}, "sites": [["Pd", "4a", 0.0041, 0.2496, 0], ["Ge", "4a", 0.1089, 0.367, 0.3905], ["S", "4a", 0.1153, 0.8616, 0.1113]], "relaxed_in": "r²SCAN", "starting_structure": "a calculated one, made by putting other elements into a structure from the Materials Project or the Crystallography Open Database and relaxing it with the learned potential PET-OMat"}, "values": {"net_doping_per_cm3": [1e+18, 1e+19, 1e+20, 1e+21], "seebeck_coefficient_microvolt_per_K": {"300 K": [-374, -194, -70, -36], "600 K": [-164, -256, -141, -70], "900 K": [-99, -143, -194, -102]}, "seebeck_coefficient_with_scattering_by_density_of_states_microvolt_per_K": {"300 K": [-300, -131, -20, 1], "600 K": [-242, -200, -52, 17], "900 K": [-167, -166, -93, 13]}, "seebeck_coefficient_by_axis_microvolt_per_K": {"a": {"300 K": [-374, -195, -71, -31], "600 K": [-166, -255, -137, -64], "900 K": [-104, -146, -187, -97]}, "b": {"300 K": [-372, -195, -70, -43], "600 K": [-74, -237, -146, -78], "900 K": [-17, -76, -194, -108]}, "c": {"300 K": [-374, -193, -68, -36], "600 K": [-235, -268, -142, -70], "900 K": [-164, -194, -199, -102]}}, "conductivity_over_relaxation_time_1e18_per_ohm_m_s": {"300 K": [0.16, 1.5, 13, 55], "600 K": [0.7, 1.5, 11, 53], "900 K": [2.8, 3.1, 8.9, 49]}, "conductivity_over_relaxation_time_by_axis_1e18_per_ohm_m_s": {"a": {"300 K": [0.17, 1.6, 14, 51], "600 K": [0.75, 1.6, 12, 50], "900 K": [3.0, 3.3, 9.4, 47]}, "b": {"300 K": [0.12, 1.1, 9.3, 47], "600 K": [0.6, 1.1, 8.1, 45], "900 K": [2.6, 2.7, 7.0, 41]}, "c": {"300 K": [0.19, 1.8, 15, 67], "600 K": [0.75, 1.7, 13, 64], "900 K": [3.0, 3.4, 10, 59]}}, "undoped_seebeck_coefficient_microvolt_per_K": {"300 K": -228, "600 K": -129, "900 K": -93}, "undoped_seebeck_coefficient_with_scattering_by_density_of_states_microvolt_per_K": {"300 K": -439, "600 K": -240, "900 K": -167}, "undoped_seebeck_coefficient_by_axis_microvolt_per_K": {"a": {"300 K": -213, "600 K": -131, "900 K": -99}, "b": {"300 K": -85, "600 K": -28, "900 K": -10}, "c": {"300 K": -363, "600 K": -212, "900 K": -159}}, "undoped_conductivity_over_relaxation_time_1e18_per_ohm_m_s": {"300 K": 0.018, "600 K": 0.66, "900 K": 2.8}, "undoped_conductivity_over_relaxation_time_by_axis_1e18_per_ohm_m_s": {"a": {"300 K": 0.02, "600 K": 0.71, "900 K": 2.9}, "b": {"300 K": 0.016, "600 K": 0.58, "900 K": 2.6}, "c": {"300 K": 0.019, "600 K": 0.69, "900 K": 2.9}}, "undoped_carriers_of_each_sign_per_cm3": {"300 K": 8.2e+16, "600 K": 3.6e+18, "900 K": 2e+19}, "fermi_level_above_the_conduction_band_bottom_eV": {"300 K": [-0.04, 0.03, 0.16, 0.39], "600 K": [-0.08, -0.02, 0.13, 0.37], "900 K": [-0.07, -0.05, 0.08, 0.34]}, "conductivity_mass_in_electron_masses": {"300 K": [0.18, 0.18, 0.22, 0.51], "600 K": [0.22, 0.22, 0.26, 0.53], "900 K": [0.29, 0.3, 0.33, 0.57]}, "seebeck_mass_in_electron_masses": {"300 K": [0.41, 0.42, 0.51, 1.2], "600 K": [0.5, 0.5, 0.6, 1.2], "900 K": [0.66, 0.66, 0.74, 1.2]}, "highest_power_factor_over_relaxation_time_1e10_W_per_m_K2_s": {"300 K": 7.2, "600 K": 26, "900 K": 51}, "doping_at_that_power_factor_per_cm3": {"300 K": 1e+21, "600 K": 1e+21, "900 K": 1e+21}, "seebeck_coefficient_at_that_power_factor_microvolt_per_K": {"300 K": -36, "600 K": -70, "900 K": -102}, "with_a_coefficient_of_at_least_100_microvolt_per_K": {"highest_power_factor_over_relaxation_time_1e10_W_per_m_K2_s": {"300 K": 6.5, "600 K": 24}, "doping_at_that_power_factor_per_cm3": {"300 K": 3e+19, "600 K": 3e+20}, "seebeck_coefficient_at_that_power_factor_microvolt_per_K": {"300 K": -120, "600 K": -100}}, "gap_of_these_bands_eV": 0.26}, "ground_state": {"method": "r²SCAN", "program": "dft", "energy_above_hull_meV_per_atom": 0, "magnetic_order": "none"}, "notes_on_the_results": {"notes": ["The undoped crystal's own electrons and holes change the coefficient by 10 μV/K or more up to 10¹⁹ per cm³ at 600 K and up to 10²⁰ at 900 K, and the second set's often at heavier doping and lower temperature too. Those values hang on the gap, and on giving electrons and holes the same relaxation time. r²SCAN usually makes a gap too narrow. HSE06 gives these bands a gap of 0.46 eV.", "The bands have a gap of 0.26 eV, against a gap of 0.27 eV without spin–orbit coupling.", "Within 0.3 eV of their bottom, the conduction bands have minima at a point near k = (0.38, 0.5, 0.37) (4 valleys, in one spin–orbit branch), at a point near k = (0.38, 0.5, 0.37) (4 valleys, in one spin–orbit branch, 0.02 eV higher), at a point near k = (0, 0.12, 0) (2 valleys, in one spin–orbit branch, 0.23 eV higher) and at a point near k = (0, 0.12, 0) (2 valleys, in one spin–orbit branch, 0.26 eV higher). Here k is in the reciprocal axes of the conventional cell. Valleys with a barrier of under 15 meV between them count as one. Where the coupling parts the spins, a valley that is named for a point may lie beside it. Where two bands cross, the interpolation can make the crossing look like a valley.", "The sums count the calculated bands' states within 1.2 eV of the band edges, with BoltzTraP2's limit on the Fermi function's argument (fd._FD_XMAX) set to 60. For the second set, our script finds the mean squared velocity at each energy in bins of 0.005 meV, on up to eight randomly shifted k-meshes.", "BoltzTraP2 interpolated the bands from 577 k-points that symmetry leaves distinct, and misses further points near the edges by about 2 meV. As a check, the sums were repeated with those further points in the interpolation, and on a coarser mesh of the interpolated bands, each time with other random shifts. That changes the given tables of Seebeck coefficients and conductivities by 1% or less, with a coefficient's size taken as at least 86 μV/K and at most 500.", "The highest power factor is sought among the dopings of 10¹⁷ to 10²¹ per cm³ that give the coefficient the carriers' own sign, and leave the Fermi level within 0.5 eV of the gap. At 300, 600 and 900 K it is still rising at one of those limits. At 300 and 600 K its coefficient is under 100 μV/K in size, so the carriers' own conduction of heat would leave a poor thermoelectric.", "The remaining notes are on the crystal's structure and ground state.", "In r²SCAN, a gap as narrow as this crystal's is often half the real one, or less."]}, "run_times": {"this_property": ["r²SCAN+SOC single point with band energies, 4 runs (12 atoms, 96 k-points): from 30 s (bands at 45 k-points) to 1.9 min (bands at 246 k-points) on 16 vCPUs (AMD EPYC), summing to 4.6 min.", "BoltzTraP2, band interpolation and Boltzmann transport, 3 runs (12 atoms, 24 bands): from 81 s (617 irreducible k-points) to 1.8 min (577 irreducible k-points) on 4 vCPUs (AMD EPYC), summing to 4.6 min.", "BoltzTraP2, band interpolation and search for valleys (12 atoms, 24 bands, 577 irreducible k-points): 17 s on 4 vCPUs (Intel Xeon).", "Together these used 93 vCPU-minutes."]}}